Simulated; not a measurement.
{"formula": "SrCrVO5", "space_group": "C2/c", "property": "electric field gradients and quadrupole couplings", "method": {"name": "r²SCAN+U (U = 1 eV on Cr and 1 eV on V)", "program": "dft", "known_error": "In our tests on 74 crystals, none a known magnet or with a U, 83 quadrupole couplings lay typically 10% from the measured ones, but small ones can be far off, and in four salts with nearly degenerate d orbitals Fe's Mössbauer splittings were mostly 1.6 to 3 times too large."}, "notes": ["The gradients are for atoms at rest. Vzz is the tensor's principal value of largest size. A coupling is the size of eQVzz/h, for the isotope's tabulated quadrupole moment Q (Stone, IAEA, INDC(NDS)-0833, 2021). A site's number counts its element's sites in the structure's order.", "The gradients are those of the magnetic state, whose order, uneven filling of the orbitals or slight distortion can give a site a gradient or an asymmetry that the structure's symmetry forbids. Where it makes a site's atoms differ, the largest is given. An NQR line leaves out the hyperfine field of that order, which would split it.", "The remaining notes are on the crystal's structure and ground state.", "In our tests on oxides, the gap in r²SCAN with a U missed measured ones by 0.5 eV on average, and was about as often too wide as too narrow.", "r²SCAN+U can choose the wrong magnetic order, or give one to a crystal that really has none."], "values": {"sites": {"Sr": {"Vzz_1e21_V_per_m2": 11.0, "asymmetry": 0.47, "isotope": "87Sr", "quadrupole_coupling_size_MHz": 81.0, "highest_NQR_line_MHz": 13.3}, "Cr": {"Vzz_1e21_V_per_m2": -14.2, "asymmetry": 0.08, "isotope": "53Cr", "quadrupole_coupling_size_MHz": 51.4, "highest_NQR_line_MHz": 25.7}, "V": {"Vzz_1e21_V_per_m2": 1.53, "asymmetry": 0.16, "Vzz_axis": "at 50° to its shortest bond (to O)", "isotope": "51V", "quadrupole_coupling_size_MHz": 1.92, "highest_NQR_line_MHz": 0.41}, "O1": {"Vzz_1e21_V_per_m2": 5.6, "asymmetry": 0.06, "isotope": "17O", "quadrupole_coupling_size_MHz": 3.46, "highest_NQR_line_MHz": 1.04}, "O2": {"Vzz_1e21_V_per_m2": 3.45, "asymmetry": 0.41, "isotope": "17O", "quadrupole_coupling_size_MHz": 2.14, "highest_NQR_line_MHz": 0.621}, "O3": {"Vzz_1e21_V_per_m2": 3.37, "asymmetry": 0.19, "isotope": "17O", "quadrupole_coupling_size_MHz": 2.09, "highest_NQR_line_MHz": 0.622}}}, "structure": {"cell": {"a": 6.864, "b": 9.081, "c": 7.202, "beta": 113.58}, "sites": [["Sr", "4e", 0, 0.3234, 0.25], ["Cr", "4a", 0, 0, 0], ["V", "4e", 0, 0.6861, 0.25], ["O", "4e", 0, 0.0634, 0.25], ["O", "8f", 0.0989, 0.2064, 0.61], ["O", "8f", 0.1901, 0.4283, 0.9108]], "relaxed_in": "r²SCAN+U (U = 1 eV on Cr and 1 eV on V)", "starting_structure": "a calculated one from the Alexandria database"}, "ground_state": {"method": "r²SCAN+U", "program": "dft", "energy_above_hull_meV_per_atom": 76, "magnetic_order": "antiferromagnetic"}, "notes_on_the_results": {"notes": ["By Löwdin's projections, V's d orbitals hold 3.24 electrons, and dxy + dx²−y² − (dxz + dyz)/2 − dz² is +0.01, with z along the axis of Vzz. These counts move charge from anions to cations, so they compare only between sites with like neighbours, and to about 0.03 electron. A positive imbalance makes Vzz more positive, but uneven p orbitals, which aren't counted, often outweigh it."]}, "run_times": {"this_property": ["r²SCAN+U single point with electric field gradients (16 atoms, 192 k-points, spin-polarised): 36 s on 16 vCPUs (AMD EPYC).", "r²SCAN+U single point (16 atoms, 192 k-points, spin-polarised): 49 s on 16 vCPUs (AMD EPYC).", "Together these used 23 vCPU-minutes."]}}